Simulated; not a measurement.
{"step": "Ir(MeCp)(chd)* → Ir(cyclo[CH2CHCHCHCHCH])(MeCp)* + H*", "covered_by": "(MeCp)*, 3 in the cell, or 1.6 a nm²", "abbreviations": {"MeCp": "methylcyclopentadienyl, C6H7", "chd": "1,3-cyclohexadiene, C6H8"}, "face": "Ir(211)", "about": "Part of a network of reactions for the thermal atomic layer deposition of Ir on itself. The slab was cut from the crystal at rev-vdW-DF2's lattice (a = 3.859 Å), and is 8.5 Å thick, with its lowest 50% of atoms held. It has (111) terraces three atoms wide, between (100) steps. In rev-vdW-DF2's tests of this slab with Cl, CO and an adatom, a finer k-mesh than the energies' moved an energy of adsorption by up to 0.008 eV (0.4%), a wider cell (where the site was the same) by 0.009 eV (0.5%), and more held layers by 0.02 eV (1.2%), where the percentages are of those energies' mean size.", "method": "Plane-wave PAW DFT in our DFT code. rev-vdW-DF2 made the structures and vibrations, from starts that learned potentials proposed, and r²SCAN+rVV10, optB88-vdW and RPBE are single points on those structures. optB88-vdW is close kin to rev-vdW-DF2, so their agreement shows little. RPBE has no dispersion, so it binds large fragments too weakly, to the slab and to each other. A star marks what is adsorbed. Energies are electronic, with no zero-point energy unless they say so. PET-MAD ran with D3 dispersion. The slab is Ir120, with its lowest 60 atoms held, in a cell of 1.82 nm² by 27.5 Å, with a dipole correction. Its k-mesh is 2×2 shifted for structures and 2×2 shifted for energies, which are extrapolated from a Gaussian smearing of 0.2 eV. Each energy had a search for lower electronic states. rev-vdW-DF2's also tested for a magnet, and the other methods have spin only where it found one. In a bond or a structure the slab's atoms are marked (s) and the layer's (l), and z is from the slab's highest atom under the layer alone. Atoms count as bonded within 1.22 times the sum of their covalent radii plus 0.1 Å, and hollows of different stacking aren't told apart. Wavenumbers are with the slab held still, so by the reduced mass the stretch of a bond to one of its atoms is too low, by up to about half where that atom is much the lighter. The layer is held still too, so the stretch of a heavy atom's bond to one of its light atoms can be several times too low. The layer's copies are spectators, and whatever the equation names is added to them. Every structure has that same count, which stay whole on the slab but are arranged anew, and its energy is taken against the layer alone, as its own search arranged it, which needn't be the lowest way. What is added can squeeze the spectators into the rest of a small cell, which can cost more than on a wide face at this coverage. Only a metal atom that is added, bare or in a complex, may bond to spectators, and not if one of its ligands is their like. Any other bond to one counts as another species, and so as another step. Whether such a layer would form, or last at a process's temperature, isn't tested here. Each reactant and product is at its lowest found, in a cell of its own with the whole layer. But Ir(MeCp)(chd)* was sought by landing the free molecule, so a lower form may lie behind a barrier. A path may pass through such a form, and the values still count from the given one.", "the_layer_alone_in_rev-vdW-DF2": {"copies_by_their_bonds": {"C to 1 Ir (×5)": 2, "C to 1 Ir (×4)": 1}}, "search": "The learned potential PET-MAD began 18 scans and 40 guesses with the bonds half made, tried tops in 64 further arrangements of the spectators, and refined the lowest. DFT tried 2 of its lowest paths, and a lower one may exist. Moves between sites, of the spectators too, are taken to be faster than the step.", "known_errors": ["Against 15 barriers of small molecules on Ru, Rh, Ir and NiAl, derived from measurements (three are those of functionals that match molecular beams, one of them RPBE), the mean absolute error was 0.41 eV (46% of the mean size) in rev-vdW-DF2, 0.50 (55%) in r²SCAN+rVV10, 0.35 (39%) in optB88-vdW and 0.16 (18%) in RPBE. On average rev-vdW-DF2 put the 7 from the gas 0.56 eV (77%) too low, the 5 splittings on the surface 0.29 eV (31%) too low and the 3 recombinations 0.28 eV (22%) too high. In rev-vdW-DF2, 29 differences between them of over 0.2 eV (0.87 on average) were 58% off, and 86% had the right sign. So rev-vdW-DF2 missed our pass mark (0.2 eV and 25%, with differences under 50% off and 85% right in sign). RPBE met it. Trends between faces are barely tested. No measured case had a halogen, a precursor or a large ligand, or was on Mo or a silicide.", "In all 26 whole reactions that were checked against tabulated enthalpies (of metal halides, carbonyls and RuO₄), all four methods put the way from the gaseous precursor to the film too far uphill, by a mean 1.6 to 1.9 eV a molecule (47% to 57% of the mean size). Their spread doesn't show this error, and how it's shared among the steps is unknown.", "That check is of clean faces. Among spectators only two values were checked, water's binding among O on Ru and CO's barrier to burning among O on Rh (with 0.44 of a layer, against the measured 0.5), and the mean absolute error was 0.18 eV (20% of the mean size) in rev-vdW-DF2, 0.33 (37%) in r²SCAN+rVV10, 0.18 (21%) in optB88-vdW and 0.27 (30%) in RPBE. These are too few for a pass.", "A lower arrangement may exist. A fragment that is no step's reactant has seldom had such a start.", "Of 161 random states and tops on covered faces, a search twice as long from another seed found one lower by over 0.1 eV for 29 (18%), by 1.12 eV at most, and only a higher one for 25. It found one for 1 of the 2 that had none.", "In 14 random cases with no spin in the narrower cells, VASP's r²SCAN+rVV10 gave the saddles' heights over their two ends within 0.008 eV of this program's on average (1.0% of their mean size), and 0.04 eV at worst."], "outcome": "The top is a saddle that was converged on DFT's forces, with a negative curvature along its mode. DFT relaxations from its two sides gave the structures before and after it. Those could stop at 0.05 eV/Å, so either may be a shelf and no true minimum.", "top_above_the_reactants_eV": {"covered": {"rev-vdW-DF2": 0.89, "r²SCAN+rVV10": 0.81, "optB88-vdW": 1.04}}, "top_above_the_free_molecule_eV": {"covered": {"rev-vdW-DF2": -2.25, "r²SCAN+rVV10": -3.02, "optB88-vdW": -1.91, "RPBE": 2.27, "range": "5.29 eV, 224% of their mean size (1.11 eV without RPBE)", "signs": "differ, but only by RPBE's"}}, "entrance": "PET-MAD pressed the molecule through the layer onto the slab and lifted it off in several ways, and DFT relaxed only the highest point of the lowest one or two, with the height of its centre held and springs that keep its bonds from stretching far, which can raise it. A point whose layer then moved by over 0.8 Å is passed over, so the easiest way in may be lower. It lay 4.9 Å from the slab, and at -0.20 eV against the free molecule in rev-vdW-DF2. So no clear barrier over the gas was seen, but the potential may hide one further in.", "rates": {"about": "By transition-state theory, at kT/h over the highest in free energy of the top and the two sides, with no tunnelling, diffusion or count of equivalent paths. Where two fragments meet, a constant is per site, and is to be multiplied by both coverages. The adsorbate's atoms vibrate harmonically on a rigid slab, with imaginary modes and those under 50 cm⁻¹ raised to that, which understates the entropy of what is loosely bound. They leave out the layer's own vibrations and the entropy of its arrangements. The products apart have no energy here, so no rise to them is counted.", "°C": [200, 300, 400], "forward": {"rev-vdW-DF2_zero_point_change_to_the_top_eV": -0.11, "rev-vdW-DF2_prefactor_over_the_top_at_300_°C_per_s": "4.2e+12", "log10_rate_constant_per_s": {"rev-vdW-DF2": [4.2, 5.7, 6.8], "r²SCAN+rVV10": [5.1, 6.5, 7.4], "optB88-vdW": [2.7, 4.4, 5.7], "RPBE": [1.4, 3.4, 4.8], "range": [3.7, 3.1, 2.6], "range_without_RPBE": [2.4, 2.1, 1.7]}}, "from_the_gas": {"about": "Of an ideal gas that is trapped at every collision, and then either leaves or takes this step, on 15 sites a nm². It assumes a free way to where the path begins, which may be a ready hole in the layer, so the real chance may be orders of magnitude lower.", "collisions_per_site_and_s_at_10_Pa": [4300.0, 3900.0, 3600.0], "log10_chance_per_collision_if_the_way_in_is_free": {"rev-vdW-DF2": [0.0, 0.0, 0.0], "r²SCAN+rVV10": [0.0, 0.0, 0.0], "optB88-vdW": [0.0, 0.0, 0.0], "RPBE": [-31.3, -27.2, -24.3], "range": [31.3, 27.2, 24.3], "range_without_RPBE": [0.0, 0.0, 0.0]}}}, "in_rev-vdW-DF2": {"apart": {"Ir(MeCp)(chd)*": "Ir to 5 Ir; C to 1 Ir (×7)", "H*": "H to 2 Ir"}, "along_the_path": {"before": {"eV_against_the_top_on_the_structures_mesh": -0.9, "parting_C24–H25_Å": 1.1, "bonded": "Ir to 5 Ir; C to 1 Ir (×7)"}, "top": {"eV_against_the_top_on_the_structures_mesh": 0.0, "parting_C24–H25_Å": 1.49, "bonded": "Ir to 5 Ir; C to 1 Ir (×8); H to 1 Ir"}, "after": {"eV_against_the_top_on_the_structures_mesh": -0.54, "parting_C24–H25_Å": 2.45, "bonded": "Ir to 5 Ir; C to 1 Ir (×8); H to 2 Ir"}}, "at_the_top": {"bonds_to_the_slab_Å": {"Ir1–Ir(s)": [2.55, 2.61, 2.64, 2.79, 2.85], "C6–Ir(s)": [2.26], "C9–Ir(s)": [2.09], "C11–Ir(s)": [2.18], "C13–Ir(s)": [2.21], "C15–Ir(s)": [2.17], "C17–Ir(s)": [2.3], "C24–Ir(s)": [2.34], "H25–Ir(s)": [1.71], "C27–Ir(s)": [2.17]}, "own_bonds_Å": {"C2–C6": 1.51, "Ir1–C7": 2.2, "C6–C7": 1.51, "C7–C9": 1.52, "C9–C11": 1.52, "C6–C13": 1.45, "C11–C13": 1.47, "C15–C17": 1.43, "Ir1–C19": 2.1, "C17–C19": 1.48, "C19–C21": 1.52, "C21–C24": 1.51, "C15–C27": 1.48, "C24–C27": 1.44}, "bader_charge_e": -0.37, "bader_charges_e": {"Ir1": 0.22, "C2": 0.03, "C6": -0.06, "C7": -0.1, "C9": -0.1, "C11": -0.11, "C13": -0.1, "C15": -0.09, "C17": -0.09, "C19": -0.11, "C21": 0.06, "C24": -0.05, "C27": -0.08}, "work_function_eV": {"the_layer_alone": 4.12, "with_it": 3.68}, "wavenumbers_cm-1": "832i 94 109 119 149 155 160 192 210 218 239 247 306 329 344 374 408 412 440 464 490 522 549 565 587 609 617 622 726 774 799 825 831 843 858 882 885 900 906 911 931 963 971 989 993 999 1019 1027 1053 1106 1111 1121 1157 1170 1184 1195 1212 1257 1263 1294 1336 1347 1350 1357 1375 1408 1424 1436 1440 1778 2841 2907 2919 2957 2960 2974 2985 2997 3042 3055 3057 3062 3099 3121", "to_the_nearest_spectators_Å": ["H28–H(l) 1.68", "H12–H(l) 1.83", "H26–H(l) 1.91"]}}, "notes": ["On the clean face, the reactants are still whole on both sides of the saddle, so it only changes how they're bound.", "The two faces' tops are bound in unlike ways, so their difference includes a change of path.", "In RPBE the reactant lies above the free molecule at this structure, so barriers and rates from that state mean little there."], "doubts": ["Some of these results are doubtful; see the notes after them."], "notes_on_the_results": {"doubts": ["Ir(MeCp)(chd)* has a ring that lies on the surface, and holds its Ir by only one carbon, so it's well on the way to splitting.", "Ir(MeCp)(chd)* on the clean face has a ring that lies on the slab, and holds its Ir by only one carbon, so it's well on the way to splitting.", "In rev-vdW-DF2 1 of 4 starts of Ir(MeCp)(chd)* on the clean face didn't stay as they were. The lowest of those became Ir(chd)* + (MeCp)*, 0.50 eV above the given state, which may be short-lived."]}, "run_times": ["a search for a fragment's layers with the learned potential PET-MAD (224 atoms): 5,634 s on 16 vCPUs (AMD EPYC).", "anneals by molecular dynamics, and relaxations with a learned potential, and not DFT (159 atoms): 67 s on one shared H100.", "relaxations with a learned potential, and not DFT (159 atoms): 1 s on one shared H100.", "rev-vdW-DF2 relaxation of a slab in our DFT code, 4 runs (159 atoms): 487 to 920 s each on 16 vCPUs (AMD EPYC).", "rev-vdW-DF2 single point on a slab in our DFT code, with a search for lower electronic states, 3 runs (159 to 187 atoms): 248 to 1,863 s each on 16 vCPUs (AMD EPYC, Intel Xeon).", "a search for a fragment's poses with the learned potential PET-MAD (148 atoms): 3,500 s on 16 vCPUs (Intel Xeon).", "a search for a step's saddles with the learned potential PET-MAD, 2 runs (148 to 187 atoms): 3,044 to 3,862 s each on 16 vCPUs (AMD EPYC).", "a search for a fragment's poses among spectators with the learned potential PET-MAD (187 atoms): 2,254 s on 16 vCPUs (AMD EPYC).", "rev-vdW-DF2 search for a saddle and its ends in our DFT code, with the learned potential PET-MAD choosing the steps (187 atoms): 3,217 s on 16 vCPUs (Intel Xeon).", "r²SCAN+rVV10 single point on a slab in our DFT code, with a search for lower electronic states, 2 runs (159 to 187 atoms): 450 to 723 s each on 16 vCPUs (AMD EPYC, Intel Xeon).", "optB88-vdW single point on a slab in our DFT code, with a search for lower electronic states, 2 runs (159 to 187 atoms): 200 to 247 s each on 16 vCPUs (AMD EPYC, Intel Xeon).", "RPBE single point on a slab in our DFT code, with a search for lower electronic states, 2 runs (159 to 187 atoms): 91 to 130 s each on 16 vCPUs (AMD EPYC, Intel Xeon).", "rev-vdW-DF2 force constants of an adsorbate by finite differences in our DFT code, 5 runs (187 atoms): 1,445 to 5,041 s each on 16 vCPUs (AMD EPYC, Intel Xeon)."]}